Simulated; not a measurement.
{"material": "amorphous Zr₀.₉Ta₀.₁O₂.₀₅ on 4H-SiC", "family": "amorphous insulators on GaN and silicon carbide", "design": {"channel": "4H-SiC", "host": "Zr", "guest": "Ta", "share": 0.1, "nitrogen": 0}, "what": "one cell of amorphous Zr₀.₉Ta₀.₁O₂.₀₅", "formula": "Ta4Zr31O72", "method": "Quenched from the melt with the learned potential PET-MAD, which also gave the vibrations, and relaxed with its cell in r²SCAN (our DFT code). The gap with vibrations is from one snapshot, so its difference from the gap at rest is noisy. A gap is at Γ. It passes over one filled level for every 20 anions, and up to as many empty ones that are spread over fewer than ten atoms. The optical permittivity is from r²SCAN in VASP.", "check_against_measurements": {"summary": "Barriers for holes were compared with 18 photoemission values from three groups, mostly of simple oxides on GaN. A change of insulator within one group's values was 0.63 eV off, against 1.03 eV for predicting no change, but among the metal oxides alone it was hardly better than predicting no change. Barriers for electrons failed the same check (1.6 eV off, no better than no change), and oxynitrides, the interface's own dipole and the other properties are unchecked.", "properties": {"barrier for holes": {"bar": "missed, with an error in a change of 0.63 eV, where 0.5 was allowed and predicting no change gives 1.03", "least_change_taken_as_resolved": "0.65 eV"}}, "failed": {"barrier for electrons": "an error in a change of 1.63 eV, against a bar of 0.50 and 1.60 for predicting no change"}}, "known_limit": "Against 12 measured cases on GaN and SiC, ten of this method's conduction edges were within about 0.8 eV, as often high as low. MgO's was about 3 eV too low, and that of an oxide of Al and Ti 1.5 eV too high. So a change in the barrier for electrons between insulators was no better than predicting none.", "caveats": ["By our own rule, a cell is partly crystallised if its cations' strongest Bragg peak is over half a perfect crystal's. Glassy ones have 0.15 to 0.4 of it, and some lie between.", "The hybrid's gaps of these glasses can miss those of real films by about 2 eV either way. Silica's is 9.9 eV against a measured 8.9 (Afanas'ev and Stesmans, 2000), and MgO's barriers on GaN are 2.3 eV for holes and 0.1 for electrons, against a measured 1.2 and 2.8 (Supardan and colleagues, 2019)."], "quench_ps": 13.8, "partly_crystallised": false, "density_g_cm3": 5.713, "optical_permittivity_zz": 4.464, "gap_ev": {"r2scan": 4.133, "hse06": 5.194, "dielectric_dependent_pbe0": 5.716, "dielectric_dependent_pbe0_with_vibrations": 5.474}, "cations": {"Ta": {"anions_around": 5.75, "median_bond_angstrom": 1.942}, "Zr": {"anions_around": 6.71, "median_bond_angstrom": 2.147}}, "largest_force_left_ev_angstrom": 0.031, "structure_from_learned_potential": {"lattice_angstrom": [[11.136, 0.0, 0.0], [0.0, 11.136, 0.0], [0.0, 0.0, 11.136]], "sites_fractional": [["O", 0.1141, 0.2694, 0.2177], ["O", 0.9928, 0.9828, 0.1774], ["O", 0.0413, 0.7091, 0.1914], ["O", 0.2925, 0.2391, 0.0687], ["O", 0.7136, 0.96, 0.1475], ["O", 0.7337, 0.8826, 0.6795], ["Zr", 0.1652, 0.548, 0.4957], ["Zr", 0.147, 0.8646, 0.1929], ["Zr", 0.8675, 0.2724, 0.6246], ["Zr", 0.9629, 0.5579, 0.8013], ["Zr", 0.1634, 0.8097, 0.825], ["Zr", 0.2849, 0.0571, 0.9884], ["Zr", 0.7273, 0.7766, 0.0861], ["O", 0.123, 0.5372, 0.6761], ["O", 0.3448, 0.3228, 0.3443], ["O", 0.399, 0.1657, 0.8847], ["Zr", 0.0462, 0.2886, 0.391], ["O", 0.1227, 0.1385, 0.957], ["O", 0.2547, 0.859, 0.3402], ["Zr", 0.1068, 0.3226, 0.0426], ["O", 0.2612, 0.019, 0.1684], ["O", 0.898, 0.6352, 0.4441], ["Zr", 0.4003, 0.3479, 0.9446], ["Ta", 0.8134, 0.2415, 0.9126], ["O", 0.6723, 0.2122, 0.9968], ["O", 0.4711, 0.8552, 0.7343], ["O", 0.8741, 0.9082, 0.4047], ["O", 0.2423, 0.9829, 0.8099], ["O", 0.5384, 0.4547, 0.0249], ["O", 0.1818, 0.3623, 0.5297], ["Zr", 0.7733, 0.5339, 0.5408], ["Zr", 0.2519, 0.8632, 0.5262], ["O", 0.4235, 0.379, 0.5549], ["Zr", 0.6423, 0.5138, 0.1669], ["O", 0.9647, 0.7418, 0.6991], ["O", 0.0741, 0.6672, 0.9113], ["O", 0.5417, 0.6472, 0.8223], ["O", 0.2922, 0.3835, 0.8112], ["Zr", 0.2791, 0.1836, 0.2475], ["O", 0.326, 0.0173, 0.5764], ["O", 0.5336, 0.3711, 0.8159], ["O", 0.7026, 0.2141, 0.5358], ["O", 0.4998, 0.0844, 0.1251], ["Zr", 0.3196, 0.2128, 0.5243], ["O", 0.9768, 0.2263, 0.7746], ["O", 0.6036, 0.9813, 0.524], ["O", 0.8154, 0.4095, 0.895], ["O", 0.6627, 0.8533, 0.9185], ["Ta", 0.5387, 0.0319, 0.2768], ["O", 0.8654, 0.0646, 0.6413], ["O", 0.7201, 0.5976, 0.0235], ["Ta", 0.6976, 0.058, 0.6475], ["O", 0.238, 0.766, 0.6746], ["O", 0.9337, 0.2164, 0.0337], ["Zr", 0.9317, 0.5757, 0.2586], ["O", 0.8149, 0.0488, 0.9123], ["O", 0.1854, 0.1562, 0.4032], ["O", 0.4198, 0.1083, 0.3647], ["O", 0.7993, 0.4361, 0.2378], ["O", 0.8037, 0.6473, 0.82], ["O", 0.5328, 0.7419, 0.0688], ["Zr", 0.6214, 0.0339, 0.9778], ["O", 0.3214, 0.5769, 0.4043], ["O", 0.0058, 0.9405, 0.8182], ["O", 0.5198, 0.5925, 0.2796], ["O", 0.1455, 0.9008, 0.0106], ["O", 0.7322, 0.2259, 0.7486], ["Zr", 0.7319, 0.2974, 0.3514], ["Zr", 0.9823, 0.02, 0.9932], ["Zr", 0.5743, 0.3314, 0.645], ["Zr", 0.4617, 0.4474, 0.3859], ["O", 0.5996, 0.0489, 0.7903], ["O", 0.0587, 0.4178, 0.8828], ["Zr", 0.6526, 0.5141, 0.8714], ["Zr", 0.396, 0.7321, 0.301], ["O", 0.2553, 0.4576, 0.0371], ["Zr", 0.1445, 0.3586, 0.7266], ["O", 0.8652, 0.3717, 0.4599], ["Zr", 0.5684, 0.8126, 0.5869], ["O", 0.0604, 0.4777, 0.3642], ["O", 0.0791, 0.9384, 0.568], ["O", 0.4206, 0.7783, 0.4856], ["Zr", 0.8455, 0.0223, 0.2796], ["O", 0.5193, 0.8665, 0.2842], ["O", 0.0118, 0.1992, 0.5478], ["Zr", 0.9585, 0.7953, 0.5233], ["O", 0.6815, 0.1164, 0.3168], ["O", 0.6723, 0.6791, 0.5412], ["O", 0.8959, 0.1918, 0.319], ["O", 0.0314, 0.487, 0.1171], ["O", 0.3096, 0.7336, 0.9189], ["O", 0.6374, 0.4285, 0.4678], ["O", 0.2121, 0.1877, 0.6785], ["Zr", 0.0624, 0.0745, 0.6877], ["O", 0.7725, 0.6711, 0.2281], ["O", 0.5788, 0.3582, 0.2616], ["O", 0.4448, 0.9507, 0.9422], ["Zr", 0.4124, 0.0365, 0.7444], ["Zr", 0.8364, 0.8286, 0.8215], ["Ta", 0.4749, 0.7742, 0.9123], ["O", 0.2726, 0.7179, 0.1618], ["O", 0.9133, 0.4514, 0.6609], ["O", 0.8806, 0.8334, 0.0017], ["O", 0.6878, 0.4714, 0.6886], ["O", 0.4762, 0.1738, 0.6355], ["O", 0.113, 0.7244, 0.4706], ["Zr", 0.1618, 0.6069, 0.0599]]}, "structure_after_r2scan": {"lattice_angstrom": [[10.793, 0.038, -0.305], [0.038, 11.163, 0.27], [-0.305, 0.27, 11.362]], "sites_fractional": [["O", 0.1098, 0.2722, 0.2057], ["O", 0.9901, 0.984, 0.1735], ["O", 0.0479, 0.6988, 0.1765], ["O", 0.2992, 0.2383, 0.0683], ["O", 0.709, 0.9593, 0.152], ["O", 0.728, 0.892, 0.7054], ["Zr", 0.1222, 0.5517, 0.4786], ["Zr", 0.1455, 0.858, 0.1936], ["Zr", 0.8755, 0.2639, 0.6143], ["Zr", 0.9713, 0.5535, 0.792], ["Zr", 0.1525, 0.8115, 0.8189], ["Zr", 0.2896, 0.0518, 0.9986], ["Zr", 0.7343, 0.7798, 0.0948], ["O", 0.1118, 0.533, 0.6623], ["O", 0.337, 0.317, 0.3473], ["O", 0.413, 0.1572, 0.8961], ["Zr", 0.0411, 0.2851, 0.3797], ["O", 0.1265, 0.1393, 0.956], ["O", 0.2518, 0.857, 0.3485], ["Zr", 0.1139, 0.3243, 0.0293], ["O", 0.254, 0.0185, 0.1737], ["O", 0.9311, 0.6132, 0.4808], ["Zr", 0.4181, 0.342, 0.9506], ["Ta", 0.7892, 0.2472, 0.9173], ["O", 0.6519, 0.2195, 0.0057], ["O", 0.4655, 0.868, 0.742], ["O", 0.8777, 0.9093, 0.4023], ["O", 0.2324, 0.9883, 0.8071], ["O", 0.5442, 0.47, 0.0147], ["O", 0.1602, 0.3646, 0.5194], ["Zr", 0.7724, 0.5372, 0.539], ["Zr", 0.2517, 0.8542, 0.537], ["O", 0.4156, 0.374, 0.5562], ["Zr", 0.6272, 0.5275, 0.166], ["O", 0.975, 0.7464, 0.7141], ["O", 0.0766, 0.6644, 0.9087], ["O", 0.5526, 0.6682, 0.8068], ["O", 0.3103, 0.3804, 0.8142], ["Zr", 0.274, 0.1815, 0.2438], ["O", 0.3201, 0.0161, 0.5743], ["O", 0.5543, 0.3697, 0.8238], ["O", 0.6963, 0.217, 0.5337], ["O", 0.4851, 0.0734, 0.1236], ["Zr", 0.3234, 0.2049, 0.5144], ["O", 0.0122, 0.233, 0.7472], ["O", 0.5982, 0.9677, 0.5362], ["O", 0.817, 0.4133, 0.8941], ["O", 0.6589, 0.8568, 0.9304], ["Ta", 0.5355, 0.0228, 0.2766], ["O", 0.8564, 0.071, 0.6517], ["O", 0.7542, 0.5923, 0.0394], ["Ta", 0.6814, 0.0649, 0.6494], ["O", 0.2435, 0.762, 0.6893], ["O", 0.9345, 0.2241, 0.0184], ["Zr", 0.9267, 0.5561, 0.1996], ["O", 0.8028, 0.0629, 0.9254], ["O", 0.182, 0.1524, 0.3959], ["O", 0.4208, 0.101, 0.3615], ["O", 0.7857, 0.4303, 0.2307], ["O", 0.8084, 0.6456, 0.8234], ["O", 0.5488, 0.7121, 0.0641], ["Zr", 0.6084, 0.0368, 0.9791], ["O", 0.301, 0.5759, 0.4035], ["O", 0.9967, 0.9469, 0.8232], ["O", 0.5114, 0.5956, 0.2879], ["O", 0.1496, 0.9008, 0.0125], ["O", 0.7379, 0.2385, 0.7467], ["Zr", 0.7204, 0.2989, 0.3509], ["Zr", 0.9827, 0.0255, 0.9912], ["Zr", 0.5762, 0.3429, 0.6517], ["Zr", 0.446, 0.4495, 0.3878], ["O", 0.5973, 0.0556, 0.7974], ["O", 0.0723, 0.4129, 0.8652], ["Zr", 0.663, 0.5252, 0.8723], ["Zr", 0.3912, 0.7311, 0.3242], ["O", 0.2708, 0.4588, 0.0348], ["Zr", 0.1607, 0.3576, 0.7153], ["O", 0.866, 0.368, 0.4567], ["Zr", 0.5789, 0.8001, 0.6164], ["O", 0.0419, 0.4741, 0.3306], ["O", 0.0745, 0.9265, 0.5868], ["O", 0.4288, 0.7658, 0.5075], ["Zr", 0.8471, 0.0267, 0.2758], ["O", 0.5233, 0.858, 0.2932], ["O", 0.0079, 0.1778, 0.5306], ["Zr", 0.9424, 0.7892, 0.5318], ["O", 0.6773, 0.1135, 0.3181], ["O", 0.7326, 0.7146, 0.5521], ["O", 0.8871, 0.1991, 0.3055], ["O", 0.0355, 0.4868, 0.0807], ["O", 0.311, 0.7231, 0.9269], ["O", 0.6312, 0.4337, 0.4663], ["O", 0.2367, 0.189, 0.6732], ["Zr", 0.0737, 0.0714, 0.684], ["O", 0.7743, 0.6702, 0.238], ["O", 0.5615, 0.368, 0.2606], ["O", 0.4383, 0.9384, 0.9501], ["Zr", 0.4032, 0.0449, 0.7461], ["Zr", 0.8418, 0.8227, 0.8331], ["Ta", 0.4784, 0.7725, 0.9117], ["O", 0.2843, 0.7256, 0.1678], ["O", 0.887, 0.4469, 0.6648], ["O", 0.8856, 0.8385, 0.0083], ["O", 0.6585, 0.5043, 0.6789], ["O", 0.4923, 0.1664, 0.6301], ["O", 0.1111, 0.737, 0.4776], ["Zr", 0.1859, 0.6135, 0.0528]]}, "run_times": ["r²SCAN and HSE06 on the channel's crystal in our DFT code (8 atoms): 8 s on 16 vCPUs (Intel Xeon).", "melt, quench and vibrations of the glass with PET-MAD, 6 runs (107 atoms): 2,308 to 2,404 s each on 4 vCPUs (AMD EPYC).", "r²SCAN relaxation of the glass in our DFT code, 6 runs (107 atoms): 113 to 614 s each on 16 vCPUs (AMD EPYC, Intel Xeon).", "levels of the glass in our DFT code, once with HSE06 and twice with dielectric-dependent PBE0, 6 runs (107 atoms): 336 to 632 s each on 16 vCPUs (AMD EPYC, Intel Xeon).", "melt and quench of the insulator on the channel with PET-MAD, 10 runs (287 atoms): 850 to 3,251 s each on 16 vCPUs (AMD EPYC, Intel Xeon).", "r²SCAN relaxation of the stack in our DFT code, 10 runs (383 atoms): 205 to 631 s each on 16 vCPUs (AMD EPYC, Intel Xeon)."]}